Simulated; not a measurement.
{"formula": "CsNa3PbO4", "space_group": "P-1", "property": "Bader charges", "method": {"name": "r²SCAN, with Bader's analysis of the density", "program": "our DFT code", "known_error": "In our tests on over 100 crystals, our DFT code's and VASP's mean charges of an element differed by 0.01 e in the median, and by about 0.3 e at most, in perchlorates, where our DFT code's match a calculation with all the electrons."}, "notes": ["Sites are numbered by element in the order of the structure's list, and are given only where an element's atoms differ by 0.05 e or more.", "A Bader charge is not an oxidation state: in a salt it's usually smaller, and in an alloy it also counts how the atoms share the space.", "Our own script averages the atoms' charges, and gives any maximum of the density on a bond between two like atoms of a non-metal or metalloid to those atoms.", "The values leave out spin–orbit coupling.", "The remaining notes are on the crystal's structure and ground state.", "The gap in r²SCAN is typically 20 to 30% too narrow, by our tests."], "values": {"mean_charges_e": {"Cs": 0.81, "Na": 0.86, "Pb": 1.8, "O": -1.3}, "charges_of_unlike_sites_e": {"O1": -1.34, "O2": -1.29, "O3": -1.28, "O4": -1.29, "O5": -1.34, "O6": -1.28, "O7": -1.29, "O8": -1.28}, "mean_basin_volumes_Å3": {"Cs": 33.7, "Na": 9.2, "Pb": 19.4, "O": 20.4}}, "structure": {"cell": {"a": 6.757, "b": 8.701, "c": 11.625, "alpha": 82.3, "beta": 76.21, "gamma": 79.28}, "sites": [["Cs", "2i", 0.0022, 0.3821, 0.381], ["Cs", "2i", 0.0389, 0.1412, 0.1249], ["Na", "2i", 0.1798, 0.948, 0.3935], ["Na", "2i", 0.1876, 0.4453, 0.8966], ["Na", "2i", 0.195, 0.1806, 0.647], ["Na", "2i", 0.4296, 0.0446, 0.8768], ["Na", "2i", 0.4598, 0.5687, 0.3743], ["Na", "2i", 0.4748, 0.3227, 0.1154], ["Pb", "2i", 0.1735, 0.7058, 0.1481], ["Pb", "2i", 0.4425, 0.7967, 0.6317], ["O", "2i", 0.1358, 0.201, 0.8512], ["O", "2i", 0.1681, 0.7113, 0.3273], ["O", "2i", 0.1804, 0.9403, 0.5922], ["O", "2i", 0.1846, 0.4879, 0.0895], ["O", "2i", 0.3432, 0.6134, 0.7561], ["O", "2i", 0.372, 0.8411, 0.0322], ["O", "2i", 0.3809, 0.334, 0.5051], ["O", "2i", 0.3895, 0.1106, 0.2735]], "relaxed_in": "r²SCAN", "starting_structure": "a measured one from the Crystallography Open Database"}, "ground_state": {"method": "r²SCAN", "program": "our DFT code", "energy_above_hull_meV_per_atom": 0, "magnetic_order": "none"}, "run_times": {"this_property": ["Our DFT code, r²SCAN single point with Bader charges (36 atoms, 72 k-points): 34 s on 16 vCPUs (AMD EPYC)."]}}